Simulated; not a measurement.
{"film": "amorphous In–Ga–Zn oxide (In:Ga:Zn = 1:3:6)", "defect": "an oxygen vacancy", "method": "Plane-wave PAW DFT in VASP 6.6.1, with the potentials In_d, Ga_d_GW, Zn, O and H, at 450 eV, in a periodic amorphous cell of about 72 metal atoms, made self-consistent at the one k-point (¼, ¼, ¼). Each run begins with a rough one in PBEsol, which in a charged cell gives a BRMIX warning, as it starts from neutral atoms. Every run is a single point at a structure that r²SCAN relaxed in our DFT code, in a cell that a learned potential had quenched. A defect's structure is a minimum from a search about one site. It needn't be the lowest there, nor its charge the stable one. The cell has one defect for about 100 O, and a uniform background cancels any charge. Its O are matched to the perfect film's by the least movement, which also names any vacant site, and a distance from the defect is from the nearest of that site and its H. The O K edge is the absorption of X-rays by one O's 1s electron, in the dipole approximation, as the mean of three polarisations. The cell is made self-consistent, without spin, with a whole 1s electron or half of one taken from that O and from the cell, in the meta-GGA r²SCAN or LAK. With that density held, the empty levels are found at four special k-points. A line's energy is its level, plus the cost in total energy of the whole hole in the same functional, plus one constant for each method, which puts crystalline ZnO's highest peak at 537.6 eV, the median of seven published spectra, which span 1.1 eV. Lines are Gaussians, 1 eV wide at half height, and there are no vibrations or excitations of a second electron. Everything is for 528 to 548 eV. The edge is where the cross-section first reaches 0.25 Mb, the mean energy is weighted by it, and a peak is a maximum that stands out by 3% of the highest. An initial-state shift is the depth of r²SCAN's 1s level with no hole, less the mean in the perfect cell. For that, the levels of the half of the atoms that lie furthest from the defect are aligned with the perfect cell's. The O is the hydroxyl's, or at a vacancy the one within 4 Å whose level the vacancy changes most, up or down. It's compared with the O at the same site of the perfect film. A film's spectrum would be the mean over all its O. In, Ga and Zn count as bonded to O within 2.65, 2.35 and 2.5 Å, and to H within 2.45, 2.2 and 2.25, and H to O within 1.3.", "film's_making": "The film is modelled by 8 cubic, periodic and stoichiometric cells of 154 atoms, with no surface and no hydrogen of their own. A learned potential cooled each from a melt, at 10 K/ps from 1,900 to 700 K, at no pressure. r²SCAN relaxed the cells to zero pressure, though a cube keeps a shear stress of about 1 GPa, and aged them: it put a vacancy (neutral, and +2) or a proton at each O, or a hydride beside each metal atom, relaxed, undid that and relaxed again, and kept any form that was over 0.04 eV lower with no O–O or metal–metal bond. A wider search can still find lower ones. A sputtered or ALD film isn't made so, and its structure may differ.", "known_errors": "At three sites in r²SCAN with a whole hole, a 3×3×3 mesh in place of the four k-points changed the cross-section by 1% on average, and moved the edge and peaks by at most 0.1 eV, though a faint peak can come or go. No larger cell was tried, and no second code has repeated a spectrum.", "lab_check": "Six measured peaks of crystalline β-Ga₂O₃, In₂O₃ and Mg(OH)₂ were compared with our nearest ones. On the scale that we had fixed beforehand, from the highest peaks of ZnO and MgO, r²SCAN's with a whole hole were 1.0 eV off on average, or 30% of the peaks' spacing, which misses our bar of 15%. That matched different peaks of MgO, so after seeing the spectra we set the scale here on ZnO alone. On it the miss is 0.5 eV (15%) with a whole hole in either functional, which is no fresh test. Half a hole does as well on the oxides, but gives no separate first peak in the hydroxide. The heights weren't checked, and we found no measured spectrum of a film like these or of a defect.", "series": "O K edges: oxygen vacancies in amorphous In–Ga–Zn oxide (In:Ga:Zn = 1:3:6)", "cell": {"name": "cell 5, site 106", "atoms_with_no_defect": "In7 Ga21 Zn42 O84", "side_Å": 12.36, "film's_density_g/cm³": 5.44}, "charge": "0", "metals_about_the_vacant_site_in_the_perfect_film": "GaZn3", "atoms_within_4_Å_of_the_defect_or_described_below,_by_their_numbers_in_this_cell,_xyz_in_Å": "the vacant site: 0.00 0.00 0.00; Ga 24: -0.94 0.41 -0.94; Zn 28: -0.03 -1.73 -0.15; Zn 29: 0.39 0.35 1.77; O 110: 1.97 1.14 0.90; O 114: -1.80 1.70 0.10; Zn 67: 1.40 1.92 -0.90; O 92: -0.03 -1.79 1.87; O 118: -0.07 1.63 -2.20; O 147: -2.37 -0.35 -1.90; O 93: -1.31 -2.67 -1.50; O 129: -0.13 2.16 2.55; O 86: 2.96 -0.81 -1.37; Zn 51: -1.01 3.13 1.09; O 103: 1.19 -3.21 -0.78; In 3: 3.47 -0.29 0.62; O 79: 0.77 3.52 0.14; O 111: -2.40 -0.26 2.75; Ga 11: -0.95 -1.21 3.42; O 126: 0.47 -0.08 3.87; Zn 30: -3.17 -2.02 -1.31", "O": "atom 110", "is": "the most changed O within 4 Å", "neighbours_(and_how_many_O_each_metal_has)": "Zn at 1.97 Å (4 O), Zn at 2.04 Å (4 O), In at 2.09 Å (5 O), In at 2.33 Å (6 O)", "from_the_defect_Å": 2.45, "in_the_perfect_film": "Zn at 2.03 Å (4 O), In at 2.08 Å (5 O), Zn at 2.09 Å (5 O), In at 2.20 Å (6 O)", "moved_from_there_Å": 0.29, "initial-state_shift_in_r²SCAN_eV": 0.31, "of_which_the_change_from_the_perfect_film_eV": 0.39, "absorption_in_the_perfect_film": {"cross-section_in_Mb_at_every_0.5_eV_from_528_eV": {"r²SCAN, whole hole": "0.00 0.00 0.00 0.00 0.00 0.03 0.10 0.23 0.44 0.63 0.78 0.89 0.94 0.90 0.77 0.64 0.60 0.63 0.68 0.71 0.70 0.72 0.70 0.64 0.65 0.65 0.63 0.59 0.51 0.43 0.37 0.34 0.35 0.34 0.30 0.28 0.27 0.26 0.27 0.28 0.28", "r²SCAN, half a hole": "0.00 0.00 0.00 0.00 0.01 0.05 0.14 0.29 0.47 0.67 0.82 0.91 0.99 0.97 0.84 0.70 0.68 0.73 0.78 0.82 0.85 0.88 0.85 0.82 0.82 0.82 0.81 0.74 0.65 0.55 0.48 0.47 0.45 0.38 0.35 0.33 0.31 0.31 0.32 0.31 0.33", "LAK, whole hole": "0.00 0.00 0.00 0.00 0.01 0.04 0.12 0.26 0.45 0.60 0.76 0.88 0.92 0.85 0.71 0.60 0.58 0.62 0.67 0.68 0.68 0.71 0.68 0.62 0.62 0.62 0.61 0.57 0.49 0.42 0.37 0.34 0.34 0.33 0.29 0.28 0.27 0.26 0.26 0.28 0.28"}, "peaks_in_eV_(and_Mb)": {"r²SCAN, whole hole": "534.0 (0.94), 538.6 (0.73)", "r²SCAN, half a hole": "534.2 (1.00), 538.5 (0.88)", "LAK, whole hole": "533.9 (0.92), 538.6 (0.71)"}, "edge_eV": {"r²SCAN, whole hole": 531.55, "r²SCAN, half a hole": 531.38, "LAK, whole hole": 531.47}, "mean_energy_eV": {"r²SCAN, whole hole": 538.31, "r²SCAN, half a hole": 538.5, "LAK, whole hole": 538.3}}, "absorption_with_the_defect": {"cross-section_in_Mb_at_every_0.5_eV_from_528_eV": {"r²SCAN, whole hole": "0.00 0.00 0.00 0.00 0.00 0.01 0.07 0.22 0.46 0.77 1.06 1.13 0.86 0.73 0.74 0.70 0.57 0.49 0.50 0.52 0.57 0.64 0.65 0.57 0.54 0.59 0.63 0.64 0.59 0.49 0.44 0.44 0.42 0.39 0.36 0.33 0.31 0.32 0.33 0.32 0.29", "r²SCAN, half a hole": "0.00 0.00 0.00 0.00 0.01 0.04 0.14 0.30 0.53 0.84 1.14 1.15 0.98 0.87 0.87 0.80 0.65 0.61 0.59 0.60 0.69 0.79 0.76 0.67 0.68 0.72 0.79 0.77 0.66 0.59 0.57 0.56 0.53 0.47 0.41 0.38 0.38 0.40 0.38 0.33 0.33", "LAK, whole hole": "0.00 0.00 0.00 0.00 0.00 0.02 0.10 0.25 0.49 0.78 1.06 1.08 0.80 0.70 0.72 0.67 0.54 0.46 0.48 0.50 0.55 0.61 0.63 0.55 0.52 0.57 0.61 0.62 0.57 0.47 0.43 0.43 0.41 0.38 0.36 0.32 0.32 0.32 0.32 0.31 0.29"}, "peaks_in_eV_(and_Mb)": {"r²SCAN, whole hole": "533.3 (1.15), 538.8 (0.66), 541.4 (0.64)", "r²SCAN, half a hole": "533.2 (1.19), 538.6 (0.80), 541.2 (0.80)", "LAK, whole hole": "533.2 (1.13), 538.8 (0.64), 541.4 (0.62)"}, "edge_eV": {"r²SCAN, whole hole": 531.57, "r²SCAN, half a hole": 531.36, "LAK, whole hole": 531.49}, "mean_energy_eV": {"r²SCAN, whole hole": 538.46, "r²SCAN, half a hole": 538.53, "LAK, whole hole": 538.43}}, "change_from_the_perfect_film_eV": {"edge": {"r²SCAN, whole hole": 0.03, "r²SCAN, half a hole": -0.02, "LAK, whole hole": 0.02}, "mean energy": {"r²SCAN, whole hole": 0.15, "r²SCAN, half a hole": 0.03, "LAK, whole hole": 0.14}}, "run_times": ["r²SCAN ground state, with core levels and field gradients, in VASP, 2 runs (153 to 154 atoms): 443 to 549 s each on 16 vCPUs (AMD EPYC, Intel Xeon).", "r²SCAN single point with a core hole, and its absorption at that density, in VASP, 2 runs (153 to 154 atoms): 1,376 to 1,801 s each on 16 vCPUs (AMD EPYC).", "r²SCAN single point with half a core hole, and its absorption at that density, in VASP, 2 runs (153 to 154 atoms): 1,268 to 2,158 s each on 16 vCPUs (AMD EPYC).", "LAK single point with a core hole, and its absorption at that density, in VASP, 2 runs (153 to 154 atoms): 1,081 to 1,677 s each on 16 vCPUs (AMD EPYC).", "LAK ground state, with core levels and field gradients, in VASP, 2 runs (153 to 154 atoms): 423 to 723 s each on 16 vCPUs (AMD EPYC)."]}